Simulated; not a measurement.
{"formula": "Ba3Pd2O7", "space_group": "I4/mmm", "property": "optical response and colour of a metal", "method": {"name": "r²SCAN", "program": "dft", "known_error": "In our tests on 21 metals, its reflectance near 633 nm missed the measured one by 4 percentage points in the median, but by 19 to 28 in copper, TiN and AuAl₂, and in an earlier test by 38 in VN."}, "notes": ["The spectrum is that of independent particles, without local fields or spin–orbit coupling. The free electrons' damping isn't calculated, but taken as 0.1 eV. The transitions between bands are smeared by 0.1 eV, and their lifetimes, which would smooth peaks and dips, are left out.", "A reflectance is a flat surface's at normal incidence, and the colour is that of its mirror reflection in daylight. They and ε are means over polarisations. The film is free-standing and has that mean ε, and the sunlight is AM1.5G. The sphere is far smaller than the wavelength, and a value for a range is a mean over photon energy. The dip is the lowest clear local minimum from 390 to 750 nm, and its place is only rough.", "The lowest plasmon is taken as the first energy at which ε₁ rises through zero with an ε₂ under 2, or under 5 if that zero is sharp."], "values": {"unscreened_plasma_energy_of_free_electrons_eV": 3.6, "least_unscreened_plasma_energy_over_polarisations_eV": 0.28, "polarisation_of_plasmon_and_onset": "across c", "lowest_plasmon_eV": null, "interband_onset_eV": null, "reflectance_percent": {"450 nm": 14, "550 nm": 26, "633 nm": 30, "650 nm": 36}, "permittivity_at_633_nm": {"ε1": 1.4, "ε2": 4.7}, "dip_in_reflectance": {"wavelength_nm": 440, "reflectance_percent": 13}, "interband_ε2": {"0.5 eV": 5.1, "0.75 eV": 4.7, "1 eV": 6.1, "1.25 eV": 7.2, "1.5 eV": 5.3, "2 eV": 4.7, "3 eV": 2.9, "5 eV": 1.3}, "colour_CIELAB": {"L*": 57, "a*": 0, "b*": 21, "C*": 21}, "sunlight_absorbed_by_an_opaque_piece_percent": 57, "daylight_through_a_10_nm_film_percent": 66, "width_of_hyperbolic_range_eV": 0.54, "absorption_of_a_small_sphere_in_water_um2_per_um3": {"400 to 700 nm": 23, "700 to 1350 nm": 17}, "mean_interband_ε2_from_800_to_2500_nm": 5.7}, "structure": {"cell": {"a": 4.074, "c": 21.165}, "sites": [["Ba", "2a", 0, 0, 0], ["Ba", "4e", 0, 0, 0.1822], ["Pd", "4e", 0, 0, 0.4032], ["O", "2b", 0, 0, 0.5], ["O", "4e", 0, 0, 0.309], ["O", "8g", 0, 0.5, 0.0957]], "relaxed_in": "r²SCAN", "starting_structure": "a calculated one from the Alexandria database"}, "ground_state": {"method": "r²SCAN", "program": "dft", "energy_above_hull_meV_per_atom": 90, "magnetic_order": "none"}, "notes_on_the_results": {"notes": ["The free electrons' plasma energy is 3.60 eV (4.4 across c and 0.3 along c). The plasmon is given for light polarised across c, where the crystal conducts best. That polarisation's ε₁ first rises through zero at 2.01 eV, but with an ε₂ of 2.5 that is too damped to count as a plasmon. With such a loss a zero counts only if its width is under a fifth of its energy, and this one's width is 0.58 eV. That polarisation has no plasmon up to 24 eV. By axis, the lowest plasmons are: none under 8 eV (a zero at 2.01 eV is too damped) across c and 0.58 eV along c.", "Up to 8 eV, the mean ε₂ of the transitions between bands has local peaks of 7.7 at 1.2 eV, 8.3 at 4.1 eV and 1.9 at 5.5 eV. For light polarised across c, the ε₂ of the transitions between bands is already over 1 at 0.3 eV, the lowest energy that is looked at, so no onset is given.", "At 633 nm, by axis, ε is −0.49 + 2.3i across c and 5.2 + 9.6i along c. Depending on the polarisation, it reflects 27% across c and 36% along c, a contrast of 9 points.", "Between 0.5 and 5 eV, a small sphere of it in water absorbs with its most prominent peak at 4.50 eV, where its cross-section for each volume is 123 μm² per μm³ and ε is −3.6 + 1.6i for the polarisation that absorbs most. The sphere's plasmon needs ε₁ near −3.5 and a small ε₂.", "From 1.19 eV to 1.73 eV the crystal is hyperbolic: ε₁ is negative for one polarisation and positive for another, and in both larger in size than ε₂. The loss matters least at 1.33 eV, where ε is −9.1 + 6.7i across c and 10 + 7.6i along c. Its lower end is set by the negative ε₁, and just beyond it ε is −10 + 10i across c. Its upper end is set by the positive ε₁, and just beyond it ε is 8.3 + 8.4i along c. The next widest such range is from 0.63 to 1.04 eV."]}, "run_times": {"this_property": ["r²SCAN single point with independent-particle optics (12 atoms, 324 k-points, 162-point k-mesh for the optics, 135 bands, k·p interpolation between the k-points): 59 s on 4 vCPUs (AMD EPYC)."]}}